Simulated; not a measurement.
{"step": "CH3CH2CH3* → CH3CH2CH2* + H*", "face": "NiAl(110)", "about": "Part of a network of reactions for the thermal atomic layer deposition of NiAl on itself. The slab was cut from the crystal at rev-vdW-DF2's lattice (a = 2.881 Å), and is 6.2 Å thick, with its lowest 50% of atoms held and Al and Ni outermost. In rev-vdW-DF2 it had the lowest surface energy of 8 endings of 5 low-index faces that aren't polar, each in its smallest cell, at chemical potentials midway between those of the film's equilibria with its two neighbouring solids. In rev-vdW-DF2's tests of this slab with Cl, CO and an adatom, a finer k-mesh than the energies' moved an energy of adsorption by up to 0.02 eV (1.2%), a wider cell (where the site was the same) by 0.01 eV (1.1%), and more held layers by 0.04 eV (2.9%), where the percentages are of those energies' mean size.", "method": "Plane-wave PAW DFT in our DFT code. rev-vdW-DF2 made the structures and vibrations, from starts that learned potentials proposed, and r²SCAN+rVV10, optB88-vdW and RPBE are single points on those structures. optB88-vdW is close kin to rev-vdW-DF2, so their agreement shows little, and RPBE has no dispersion, so it binds large fragments too weakly. A star marks what is adsorbed. Each fragment is alone in its cell on a clean face, where a film that grows is crowded and rough. Energies are electronic, with no zero-point energy unless they say so. The slab is Al32Ni32, with its lowest 32 atoms held, in a cell of 0.94 nm² by 25 Å, with a dipole correction. Its k-mesh is 2×2 shifted for structures and 3×3 for energies, which are extrapolated from a Gaussian smearing of 0.2 eV. Each energy had a search for lower electronic states. rev-vdW-DF2's also tested for a magnet, and the other methods have spin only where it found one. Wavenumbers are with the slab held still, so by the reduced mass the stretch of a bond to one of its atoms is too low, by up to about half where that atom is much the lighter. Reactants and products are each at their lowest found, and apart, from runs that aren't among those timed here. Free molecules and solids were relaxed in rev-vdW-DF2 too, in cells and meshes of their own, and each method has one cutoff for them and the slab. Atoms count as bonded within 1.22 times the sum of their covalent radii plus 0.1 Å, and hollows of different stacking aren't told apart.", "search": "The learned potential PET-MAD began 18 scans and 40 guesses with the bonds half made, and refined the lowest, which it also tried at 24 other places. Another learned potential climbed from 32 copies of the lowest tops. DFT tried 4 of the lowest paths, and a lower one may exist. Moves between sites and conformers are taken to be faster than the step. One calculator jumped between all these structures, which is the likely cause of any warning on its trajectory's energy.", "known_errors": ["Against 15 barriers of small molecules on Ru, Rh, Ir and NiAl, derived from measurements (three are those of functionals that match molecular beams, one of them RPBE), the mean absolute error was 0.41 eV (46% of the mean size) in rev-vdW-DF2, 0.50 (55%) in r²SCAN+rVV10, 0.35 (39%) in optB88-vdW and 0.16 (18%) in RPBE. On average rev-vdW-DF2 put the 7 from the gas 0.56 eV (77%) too low, the 5 splittings on the surface 0.29 eV (31%) too low and the 3 recombinations 0.28 eV (22%) too high. In rev-vdW-DF2, 29 differences between them of over 0.2 eV (0.87 on average) were 58% off, and 86% had the right sign. So rev-vdW-DF2 missed our pass mark (0.2 eV and 25%, with differences under 50% off and 85% right in sign). RPBE met it. Trends between faces are barely tested. No measured case had a halogen, a precursor or a large ligand, or was on Mo or a silicide.", "A random 162 steps were searched again on PET-MAD alone, about three times as hard and from another seed. In rev-vdW-DF2 its top was over 0.1 eV lower (about 14% of a typical barrier) in 24, and that much higher in 11. Only 10 of the lower ones were converged saddles that lead to the products, and those were at most 0.5 eV lower.", "As a test of the program alone, VASP made r²SCAN+rVV10 single points on the same structures for 1099 steps of smaller fragments without spin. Its barriers differed from our DFT code's by a mean 0.004 eV (0.6% of their mean size), and by at most 0.03."], "outcome": "The top is a saddle that was converged on DFT's forces, with a negative curvature along its mode. DFT relaxations from its two sides gave the structures before and after it. Those could stop at 0.05 eV/Å, so either may be a shelf and no true minimum.", "top_above_the_reactants_eV": {"rev-vdW-DF2": 1.34, "r²SCAN+rVV10": 1.29, "optB88-vdW": 1.45, "RPBE": 1.67, "range": "0.38 eV, 26% of their mean size (0.16 eV without RPBE)"}, "top_above_the_free_molecule_eV": {"rev-vdW-DF2": 1.06, "r²SCAN+rVV10": 0.99, "optB88-vdW": 1.1, "RPBE": 1.83, "range": "0.84 eV, 67% of their mean size (0.11 eV without RPBE)", "signs": "agree"}, "reaction_energy_eV": {"rev-vdW-DF2": 0.7, "r²SCAN+rVV10": 0.54, "optB88-vdW": 0.8, "RPBE": 1.05, "range": "0.51 eV, 66% of their mean size (0.26 eV without RPBE)", "signs": "agree"}, "rates": {"about": "By transition-state theory, at kT/h over the highest in free energy of the top and the two sides, with no tunnelling, diffusion or count of equivalent paths. Where two fragments meet, a constant is per site, and is to be multiplied by both coverages. The adsorbate's atoms vibrate harmonically on a rigid slab, with imaginary modes and those under 50 cm⁻¹ raised to that, which understates the entropy of what is loosely bound.", "°C": [200, 300, 400], "forward": {"rev-vdW-DF2_zero_point_change_to_the_top_eV": -0.16, "rev-vdW-DF2_prefactor_over_the_top_at_300_°C_per_s": "3.8e+11", "log10_rate_constant_per_s": {"rev-vdW-DF2": [-1.0, 1.2, 2.8], "r²SCAN+rVV10": [-0.4, 1.7, 3.2], "optB88-vdW": [-2.2, 0.2, 2.0], "RPBE": [-4.5, -1.6, 0.4], "range": [4.1, 3.3, 2.8], "range_without_RPBE": [1.8, 1.5, 1.2]}}, "backward": {"rev-vdW-DF2_zero_point_change_to_the_top_eV": 0.0, "rev-vdW-DF2_prefactor_over_the_top_at_300_°C_per_s": "7.7e+12", "log10_rate_constant_per_s": {"rev-vdW-DF2": [6.0, 7.3, 8.1], "r²SCAN+rVV10": [4.9, 6.3, 7.3], "optB88-vdW": [5.9, 7.1, 8.0], "RPBE": [6.2, 7.4, 8.3], "range": [1.3, 1.1, 1.0], "range_without_RPBE": [1.1, 1.0, 0.8]}}, "from_the_gas": {"about": "Of an ideal gas that is trapped at every collision, and then either leaves or takes this step, on 15 sites a nm².", "collisions_per_site_and_s_at_10_Pa": [12000.0, 11000.0, 10000.0], "log10_chance_per_collision": {"rev-vdW-DF2": [-13.4, -11.5, -10.2], "r²SCAN+rVV10": [-12.6, -10.9, -9.6], "optB88-vdW": [-13.8, -11.9, -10.5], "RPBE": [-21.6, -18.3, -15.9], "range": [9.0, 7.4, 6.3], "range_without_RPBE": [1.2, 1.0, 0.9]}}}, "in_rev-vdW-DF2": {"apart": {"CH3CH2CH3*": "no bond to the slab", "CH3CH2CH2*": "C to 1 Al and 1 Ni", "H*": "H to 1 Al and 2 Ni"}, "along_the_path": {"before": {"eV_against_the_top_on_the_structures_mesh": -1.33, "parting_C1–H2_Å": 1.1, "bonded": "no bond to the slab"}, "top": {"eV_against_the_top_on_the_structures_mesh": 0.0, "parting_C1–H2_Å": 1.68, "bonded": "C to 1 Ni; H to 1 Ni"}, "after": {"eV_against_the_top_on_the_structures_mesh": -0.66, "parting_C1–H2_Å": 3.9, "bonded": "C to 1 Al; H to 1 Al and 2 Ni"}}, "at_the_top": {"bonds_to_the_slab_Å": {"C1–Ni(s)": [2.19], "H2–Ni(s)": [1.55]}, "own_bonds_Å": {"C1–C5": 1.52, "C5–C8": 1.52}, "bader_charge_e": -0.26, "bader_charges_e": {"C1": -0.16, "C5": 0.05, "C8": 0.01}, "work_function_eV": {"clean": 4.89, "with_it": 4.36}, "d_band_centre_of_the_bonded_atoms_when_clean_eV": -1.53, "largest_move_of_a_slab_atom_Å": 0.27, "wavenumbers_cm-1": "953i 54 67 93 123 168 238 313 360 478 686 753 867 949 984 1041 1098 1160 1237 1307 1362 1405 1417 1439 1440 1663 2865 2894 2905 2956 2971 3007 3029", "structure_Å": "C1 0.00 0.00 2.28; H2 -0.72 -0.89 1.04; H3 -0.94 0.47 2.61; H4 0.80 0.75 2.32; C5 0.33 -1.23 3.11; H6 0.79 -0.88 4.05; H7 1.12 -1.83 2.62; C8 -0.87 -2.11 3.44; H9 -1.64 -1.54 3.99; H10 -1.35 -2.49 2.52; H11 -0.58 -2.98 4.04; Ni(s) 0.08 0.02 0.09"}}, "notes": ["In RPBE the reactant lies above the free molecule at this structure, so that method's rates here mean little.", "No barrier was sought between the gas and its adsorbed state."], "run_times": ["a search for a fragment's poses with the learned potential PET-MAD (75 atoms): 157 s on 16 vCPUs (AMD EPYC).", "a search for a step's saddles with the learned potential PET-MAD (75 atoms): 717 s on 16 vCPUs (AMD EPYC).", "rev-vdW-DF2 search for a saddle and its ends in our DFT code, with the learned potential PET-MAD choosing the steps, 2 runs (75 atoms): 402 to 688 s each on 16 vCPUs (AMD EPYC).", "rev-vdW-DF2 relaxation of a slab in our DFT code (64 atoms): 23 s on 16 vCPUs (AMD EPYC).", "rev-vdW-DF2 single point on a slab in our DFT code, with a search for lower electronic states, 3 runs (64 to 75 atoms): 12 to 166 s each on 16 vCPUs (AMD EPYC).", "r²SCAN+rVV10 single point on a slab in our DFT code, with a search for lower electronic states, 2 runs (64 to 75 atoms): 68 to 89 s each on 16 vCPUs (AMD EPYC).", "optB88-vdW single point on a slab in our DFT code, with a search for lower electronic states, 2 runs (64 to 75 atoms): 25 to 39 s each on 16 vCPUs (AMD EPYC).", "RPBE single point on a slab in our DFT code, with a search for lower electronic states, 2 runs (64 to 75 atoms): 17 to 22 s each on 16 vCPUs (AMD EPYC).", "searches for saddles and their ends with a learned potential, and not DFT (75 atoms): 21 s on one shared H100.", "rev-vdW-DF2 force constants of an adsorbate by finite differences in our DFT code, 2 runs (75 atoms): 282 to 300 s each on 16 vCPUs (AMD EPYC)."]}